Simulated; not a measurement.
{"formula": "Cu7S4", "space_group": "Pnma", "property": "electric field gradients and quadrupole couplings", "method": {"name": "r²SCAN", "program": "dft", "known_error": "In our tests on 74 crystals, 83 quadrupole couplings of various elements lay typically 10% from the measured ones, and within 25% four times in five, though small ones can be far off."}, "notes": ["The gradients are for atoms at rest. Vzz is the tensor's principal value of largest size. A coupling is the size of eQVzz/h, for the isotope's tabulated quadrupole moment Q (Stone, IAEA, INDC(NDS)-0833, 2021). A site's number counts its element's sites in the structure's order."], "caution": "Some of these results are doubtful; see the notes after them.", "values": {"sites": {"Cu1": {"Vzz_1e21_V_per_m2": -3.88, "asymmetry": 0.45, "Vzz_axis": "towards a neighbouring S", "isotope": "63Cu", "quadrupole_coupling_size_MHz": 20.6, "highest_NQR_line_MHz": 10.7}, "Cu2": {"Vzz_1e21_V_per_m2": -0.69, "asymmetry": 0.46, "Vzz_axis": "at 64° to its shortest bond (to S)", "isotope": "63Cu", "quadrupole_coupling_size_MHz": 3.69, "highest_NQR_line_MHz": 1.91}, "Cu3": {"Vzz_1e21_V_per_m2": 5.03, "asymmetry": 0.63, "Vzz_axis": "at 87° to its shortest bond (to S)", "isotope": "63Cu", "quadrupole_coupling_size_MHz": 26.7, "highest_NQR_line_MHz": 14.2}, "Cu4": {"Vzz_1e21_V_per_m2": 4.69, "asymmetry": 0.63, "Vzz_axis": "at 83° to its shortest bond (to S)", "isotope": "63Cu", "quadrupole_coupling_size_MHz": 24.9, "highest_NQR_line_MHz": 13.3}, "Cu5": {"Vzz_1e21_V_per_m2": 5.78, "asymmetry": 0.29, "Vzz_axis": "at 88° to its shortest bond (to S)", "isotope": "63Cu", "quadrupole_coupling_size_MHz": 30.7, "highest_NQR_line_MHz": 15.6}, "S1": {"Vzz_1e21_V_per_m2": -3.23, "asymmetry": 0.35, "isotope": "33S", "quadrupole_coupling_size_MHz": 5.42, "highest_NQR_line_MHz": 2.76}, "S2": {"Vzz_1e21_V_per_m2": -1.3, "asymmetry": 0.66, "isotope": "33S", "quadrupole_coupling_size_MHz": 2.17, "highest_NQR_line_MHz": 1.16}, "S3": {"Vzz_1e21_V_per_m2": 3.96, "asymmetry": 0.47, "isotope": "33S", "quadrupole_coupling_size_MHz": 6.65, "highest_NQR_line_MHz": 3.44}}}, "structure": {"cell": {"a": 7.829, "b": 7.911, "c": 10.788}, "sites": [["Cu", "4c", 0.0145, 0.25, 0.0904], ["Cu", "4c", 0.0134, 0.25, 0.3434], ["Cu", "4c", 0.4211, 0.25, 0.8267], ["Cu", "8d", 0.1598, 0.0199, 0.9393], ["Cu", "8d", 0.2245, 0.089, 0.662], ["S", "4c", 0.2368, 0.25, 0.4845], ["S", "4c", 0.2886, 0.25, 0.0134], ["S", "8d", 0.0077, 0.0019, 0.2321]], "relaxed_in": "r²SCAN", "starting_structure": "a measured one from the Crystallography Open Database"}, "ground_state": {"method": "r²SCAN", "program": "dft", "energy_above_hull_meV_per_atom": 6, "magnetic_order": "none"}, "notes_on_the_results": {"notes": ["At Cu2, a coarser mesh of k-points changes the gradient by 10%.", "By Löwdin's projections, Cu3's d orbitals hold 9.78 electrons, and dxy + dx²−y² − (dxz + dyz)/2 − dz² is −0.04, with z along the axis of Vzz; Cu4's d orbitals hold 9.76 electrons, and dxy + dx²−y² − (dxz + dyz)/2 − dz² is −0.08, with z along the axis of Vzz; Cu5's d orbitals hold 9.79 electrons, and dxy + dx²−y² − (dxz + dyz)/2 − dz² is −0.03, with z along the axis of Vzz. These counts move charge from anions to cations, so they compare only between sites with like neighbours, and to about 0.03 electron. A positive imbalance makes Vzz more positive, but uneven p orbitals, which aren't counted, often outweigh it.", "At S1, S2 and S3, a coarser mesh of k-points may change the gradient by up to a quarter, or by 0.04 × 10²¹ V/m² where it is small.", "The remaining notes are on the crystal's structure and ground state.", "The ground state's Fermi level lies about 0.4 eV below a gap of about 0.8 eV, with 4 holes between them for every 44 atoms."]}, "run_times": {"this_property": ["r²SCAN single point with electric field gradients, 2 runs (44 atoms): 50 s (90 k-points) and 67 s (150 k-points) on 16 vCPUs (AMD EPYC).", "r²SCAN single point (44 atoms, 150 k-points): 90 s on 16 vCPUs (AMD EPYC).", "Together these used 55 vCPU-minutes."]}}